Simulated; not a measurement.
{"material": "amorphous Si₉₂P₈ oxide", "family": "silicate glasses and oxynitrides", "design": {"base": "Si", "second": "P", "second_percent": 8, "third": null, "third_percent": 0, "fourth": null, "fourth_percent": 0, "nitrogen": 0}, "nominal_atomic_percent": {"O": 67.11, "P": 2.63, "Si": 30.26}, "method": "One cell of this glass, which learned potentials quenched from the melt and DFT then relaxed. One cell's values scatter about the glass's. Springs kept the hot anions from pairing. So fast a quench leaves more disorder than a real glass has, and the composition may really crystallise or unmix. VASP then calculated the cells in r²SCAN+rVV10 at one k-point, without spin. A cell counts as relaxed if no force is over 0.15 eV/Å. A learned potential proposes how the ions follow a strain or a field, and directions in which it slides are pinned. That can leave one cell's modulus a fifth too high. The moduli are Voigt's averages, an upper bound. Neighbours are counted within 1.32 times the cation's usual distance to its three nearest anions, and their means are over the cations. The mean bond length averages each kind of bond's median. The formation energy is from the elements' crystals and molecules, whose runs had their own cutoff and k-meshes, with no correction. The electrons' responses are plain r²SCAN's. The spectrum is of independent electrons on a finer mesh, with the empty bands raised by HSE06's shift. Tauc's line is fitted where α is 30,000 to 200,000 per cm, and no gap is given where it ends well below the cells' lowest transitions. The index is at 633 nm, from ε∞ in a finite field, with that spectrum's dispersion.", "check_against_measurements": {"summary": "Against measurements on dense films and bulk glasses of oxides and oxynitrides, this method's mean error, and its root-mean-square error in a change, were: density 1% low and 5% (45 cases); Young's modulus 18% low and 21% (29 cases); index 1% high and 3% (34 cases); dielectric constant κ 3% low and 37% (76 cases); Tauc gap 13% low and 23% (31 cases, and 1 with no value). Over amorphous materials of all sorts, they were 1% high and 2% for 50 bond lengths, and 1% high and 13% for 53 coordination numbers. No formation energy or thermal conductivity was compared.", "properties": {"density": {"bar": "met", "least_change_taken_as_resolved": "12%"}, "Young's modulus": {"bar": "missed, with an error in a change of 21% (23% among films), against a bar of 11% and 64% for predicting no change", "least_change_taken_as_resolved": "26%"}, "refractive index": {"bar": "missed, with an error in a change of 4.1% among films, against a bar of 3.5% and 19% for predicting no change", "least_change_taken_as_resolved": "7%"}, "dielectric constant κ": {"bar": "missed, with an error in a change of 37% (45% among films), against a bar of 15% and 90% for predicting no change", "least_change_taken_as_resolved": "45%"}, "Tauc gap": {"bar": "missed, with an error in a change of 23%, against a bar of 9% and 39% for predicting no change", "least_change_taken_as_resolved": "26%"}, "mean bond length": {"bar": "missed, with an error in a change of 2.7% among films, against a bar of 2% and 22% for predicting no change", "least_change_taken_as_resolved": "4%"}, "mean coordination number": {"bar": "missed, with an error in a change of 13% (15% among films), against a bar of 10% and 69% for predicting no change", "least_change_taken_as_resolved": "17%"}}}, "atoms_in_the_cell": {"O": 68, "P": 4, "Si": 29}, "density_g_per_cm3": 2.215, "youngs_modulus_gpa": 59.799, "mean_coordination": 3.97, "mean_bond_length_angstrom": 1.611, "formation_energy_ev_per_atom": -2.861, "static_dielectric_constant": 3.734, "refractive_index": 1.462, "tauc_gap_ev": 6.373, "bulk_modulus_gpa": 38.127, "shear_modulus_gpa": 24.14, "electronic_dielectric_constant": 2.115, "hse06_gap_between_levels_at_gamma_ev": 6.083, "failures": [], "structure_from_the_learned_potential": {"cubic_cell_side_angstrom": 11.522, "positions_angstrom": {"O": [[0.508, 8.661, 4.089], [4.478, 2.301, 0.96], [10.658, 2.711, 1.27], [9.033, 5.52, 10.661], [5.756, 0.521, 2.414], [4.347, 5.948, 8.917], [6.601, 9.075, 11.23], [1.964, 4.71, 9.716], [6.199, 8.585, 7.695], [3.13, 0.311, 1.909], [8.454, 7.899, 9.784], [5.474, 3.924, 7.69], [6.813, 2.249, 6.149], [8.349, 0.387, 1.658], [5.017, 11.478, 11.492], [6.81, 5.194, 0.408], [4.659, 9.111, 1.482], [8.346, 7.391, 0.811], [1.039, 10.352, 2.293], [4.439, 2.885, 5.438], [4.096, 9.086, 10.38], [4.564, 4.387, 10.911], [5.007, 6.977, 11.494], [1.735, 9.492, 11.296], [1.447, 2.609, 8.208], [7.001, 5.755, 8.982], [10.882, 1.109, 7.664], [7.214, 2.706, 2.313], [2.587, 4.474, 6.344], [11.252, 3.421, 4.383], [9.405, 6.211, 8.035], [0.945, 1.258, 3.205], [0.156, 5.25, 7.085], [9.734, 5.438, 5.493], [10.133, 0.806, 11.183], [4.965, 7.329, 3.308], [1.547, 9.298, 6.374], [6.346, 11.203, 6.32], [4.117, 5.216, 4.393], [5.853, 6.286, 6.704], [8.696, 2.059, 8.58], [10.888, 7.698, 6.366], [2.437, 7.232, 10.347], [3.179, 9.452, 3.746], [2.933, 2.4, 10.367], [7.546, 0.415, 10.706], [0.882, 0.913, 0.626], [2.166, 6.597, 7.889], [8.787, 4.949, 1.9], [8.65, 3.571, 4.163], [1.14, 1.691, 5.763], [2.225, 9.202, 8.826], [5.764, 11.126, 8.968], [9.775, 3.005, 6.496], [7.625, 0.7, 4.145], [4.68, 1.357, 7.456], [2.297, 3.311, 3.992], [7.137, 7.953, 5.29], [4.566, 5.204, 1.832], [9.025, 9.919, 11.522], [8.85, 0.672, 6.42], [2.388, 7.858, 2.217], [1.599, 6.763, 5.422], [1.694, 0.022, 7.739], [5.558, 2.05, 10.092], [0.275, 2.635, 10.512], [3.937, 10.349, 7.146], [6.623, 5.116, 3.423]], "P": [[9.48, 1.747, 7.394], [6.433, 7.726, 6.539], [2.545, 8.819, 10.299], [11.192, 1.842, 0.229]], "Si": [[5.191, 11.326, 7.473], [8.147, 8.59, 11.229], [3.35, 3.966, 5.006], [8.77, 0.008, 0.139], [0.738, 8.14, 5.591], [5.236, 5.45, 0.393], [7.257, 1.104, 2.623], [1.64, 3.109, 9.724], [1.522, 0.336, 2.011], [10.388, 6.194, 6.765], [2.373, 10.11, 7.488], [6.0, 0.489, 10.292], [8.312, 5.767, 0.59], [4.572, 0.724, 1.343], [7.373, 0.789, 5.721], [8.489, 6.329, 9.35], [3.894, 8.383, 2.709], [5.125, 5.709, 3.26], [0.99, 2.409, 4.314], [0.935, 1.37, 7.32], [9.887, 3.866, 5.114], [4.393, 2.785, 10.945], [2.764, 6.053, 9.272], [5.66, 5.447, 8.15], [7.804, 4.102, 2.905], [1.676, 9.099, 3.062], [5.359, 2.629, 6.731], [1.642, 5.723, 6.656], [5.115, 8.585, 0.027]]}}, "structure_relaxed_by_dft": {"cubic_cell_side_angstrom": 11.496, "positions_angstrom": {"O": [[0.492, 8.632, 4.064], [4.473, 2.305, 0.957], [10.654, 2.707, 1.277], [9.02, 5.491, 10.645], [5.749, 0.517, 2.411], [4.333, 5.956, 8.895], [6.594, 9.076, 11.204], [1.957, 4.708, 9.69], [6.182, 8.552, 7.685], [3.127, 0.304, 1.902], [8.432, 7.874, 9.765], [5.428, 3.905, 7.686], [6.8, 2.234, 6.163], [8.346, 0.385, 1.658], [5.007, 11.456, 11.459], [6.797, 5.188, 0.432], [4.653, 9.113, 1.483], [8.33, 7.379, 0.818], [1.023, 10.325, 2.271], [4.437, 2.873, 5.411], [4.072, 9.081, 10.361], [4.565, 4.389, 10.878], [5.005, 6.978, 11.46], [1.713, 9.479, 11.275], [1.454, 2.607, 8.181], [6.976, 5.731, 8.981], [10.864, 1.106, 7.651], [7.193, 2.7, 2.296], [2.579, 4.452, 6.333], [11.217, 3.411, 4.365], [9.359, 6.191, 8.009], [0.943, 1.249, 3.191], [0.149, 5.231, 7.085], [9.708, 5.418, 5.477], [10.121, 0.817, 11.157], [4.961, 7.333, 3.318], [1.545, 9.259, 6.348], [6.328, 11.16, 6.292], [4.106, 5.22, 4.395], [5.857, 6.262, 6.691], [8.691, 2.058, 8.581], [10.855, 7.675, 6.353], [2.421, 7.23, 10.327], [3.154, 9.444, 3.74], [2.931, 2.396, 10.338], [7.538, 0.419, 10.68], [0.892, 0.922, 0.61], [2.158, 6.597, 7.86], [8.781, 4.935, 1.912], [8.605, 3.543, 4.17], [1.139, 1.692, 5.74], [2.201, 9.188, 8.814], [5.763, 11.094, 8.941], [9.757, 2.984, 6.486], [7.623, 0.707, 4.14], [4.65, 1.333, 7.43], [2.29, 3.313, 3.968], [7.131, 7.931, 5.28], [4.541, 5.217, 1.83], [9.027, 9.9, 11.489], [8.832, 0.661, 6.43], [2.392, 7.838, 2.201], [1.58, 6.729, 5.394], [1.7, 0.018, 7.706], [5.554, 2.052, 10.058], [0.275, 2.639, 10.487], [3.931, 10.289, 7.126], [6.604, 5.107, 3.418]], "P": [[9.463, 1.739, 7.393], [6.429, 7.702, 6.527], [2.527, 8.81, 10.28], [11.175, 1.847, 0.225]], "Si": [[5.175, 11.278, 7.449], [8.137, 8.576, 11.206], [3.344, 3.957, 4.99], [8.762, 0.012, 0.135], [0.724, 8.111, 5.566], [5.224, 5.453, 0.394], [7.251, 1.1, 2.617], [1.639, 3.108, 9.697], [1.518, 0.331, 1.995], [10.354, 6.172, 6.752], [2.364, 10.072, 7.465], [5.995, 0.491, 10.26], [8.306, 5.752, 0.602], [4.566, 0.725, 1.339], [7.361, 0.778, 5.716], [8.465, 6.303, 9.338], [3.89, 8.38, 2.709], [5.111, 5.712, 3.26], [0.985, 2.408, 4.291], [0.939, 1.366, 7.296], [9.854, 3.844, 5.104], [4.39, 2.787, 10.914], [2.752, 6.054, 9.248], [5.642, 5.429, 8.137], [7.783, 4.09, 2.904], [1.66, 9.072, 3.04], [5.334, 2.612, 6.722], [1.633, 5.702, 6.641], [5.106, 8.587, 0.025]]}}, "run_times": ["melt and quench on the learned potential PET-MAD-S 1.6 (with VASP's single points, to correct its pressure), 6 runs (100 to 101 atoms): 3,804 to 4,743 s each on 4 vCPUs (AMD EPYC, Intel Xeon).", "r²SCAN+rVV10 relaxation in VASP, 6 runs (100 to 101 atoms): 264 to 509 s each on 16 vCPUs (AMD EPYC, Intel Xeon).", "r²SCAN response to a field in VASP, 4 runs (100 to 101 atoms): 1,006 to 1,829 s each on 16 vCPUs (AMD EPYC, Intel Xeon).", "r²SCAN response to a field in VASP (again, by damped steps, as the Born charges had missed their sum rule), 3 runs (100 to 101 atoms): 1,670 to 2,924 s each on 16 vCPUs (AMD EPYC).", "r²SCAN+rVV10 force constants in VASP, 4 runs (100 to 101 atoms): 435 to 717 s each on 16 vCPUs (AMD EPYC, Intel Xeon).", "r²SCAN+rVV10 elastic constants in VASP, 6 runs (100 to 101 atoms): 817 to 1,440 s each on 16 vCPUs (AMD EPYC).", "HSE06 levels in VASP, 4 runs (100 to 101 atoms): 117 to 159 s each on 16 vCPUs (AMD EPYC).", "r²SCAN optical spectrum in VASP, 4 runs (100 to 101 atoms): 419 to 1,061 s each on 16 vCPUs (AMD EPYC, Intel Xeon)."]}